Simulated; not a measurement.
{"formula": "CaZrIrO6", "space_group": "P-31c", "property": "Mössbauer parameters", "of": {"nucleus": "193Ir"}, "method": {"name": "r²SCAN", "program": "dft", "known_error": "These runs use the DFT code's usual PAW data, as the ground state did."}, "notes": ["The hyperfine field rests on the calculated magnetic order, leaves out its orbital and dipolar parts, which can be as large, and isn't given as a value. It has hardly been tested at this nucleus, and may be several times off.", "Spin–orbit coupling is left out, which can move the gradients at and beside Ir. In our tests it moved some heavy elements' by next to nothing, and Bi's in Bi₂Se₃ by over half.", "The gradients are those of the magnetic state, whose order, uneven filling of the orbitals or slight distortion can give a site a gradient or an asymmetry that the structure's symmetry forbids.", "The gradient at Ir depends on how its open d shell is filled, which spin–orbit coupling, left out here, can change. In our tests on four salts of Fe with nearly degenerate d orbitals, the splittings were mostly 1.6 to 3 times too large.", "The remaining notes are on the crystal's structure and ground state.", "With spin–orbit coupling a gap in r²SCAN is usually too narrow, so it needn't be nearer the real one than the gap without.", "The magnetic orders were compared without spin–orbit coupling, which is strong on Ir, and can change which is lowest.", "r²SCAN can choose the wrong magnetic order, or give one to a crystal that really has none."], "caution": "The crystal's structure or ground state is in some doubt; see the notes after the results.", "values": {"sites": {"Ir": {"isomer_shift_mm_per_s": 0.78, "quadrupole_splitting_mm_per_s": 0.11, "Vzz_1e21_V_per_m2": 0.72, "asymmetry": 0.26, "Vzz_axis": "at 54° to its shortest bond (to O)", "contact_hyperfine_field_T": null}}}, "structure": {"cell": {"a": 5.322, "c": 9.85}, "sites": [["Ca", "2b", 0, 0, 0], ["Zr", "2c", "1/3", "2/3", 0.25], ["Ir", "2d", "2/3", "1/3", 0.25], ["O", "12i", 0.0233, 0.3744, 0.6409]], "relaxed_in": "r²SCAN", "starting_structure": "a calculated one from the Alexandria database"}, "ground_state": {"method": "r²SCAN", "program": "dft", "energy_above_hull_meV_per_atom": 75, "magnetic_order": "antiferromagnetic", "kind_of_order_is_decided_in_this_method": null}, "notes_on_the_results": {"notes": ["The parameters are for atoms at rest. Velocities are for the γ ray of 73 keV. The splitting has the sign of eQVzz, for the ground level's tabulated quadrupole moment Q of +751 mb (Stone, IAEA, INDC(NDS)-0833, 2021).", "At Ir the calculation gives a contact hyperfine field of size 89.5 T.", "By Löwdin's projections in the DFT code, Ir's d orbitals hold 6.53 electrons, and dxy + dx²−y² − (dxz + dyz)/2 − dz² is −0.03, with z along the axis of Vzz. These counts move charge from anions to cations, so they compare only between sites with like neighbours, and to about 0.03 electron. A positive imbalance makes Vzz more positive, but uneven p orbitals, which aren't counted, often outweigh it.", "The isomer shift is against Ir metal, from the density at the nucleus by a straight line that is fitted to the measured shifts of 7 sites. So few sites make the known error itself unsure, and five of them are complex ions, which we calculated in salts of our own choice.", "The remaining notes are on the crystal's structure and ground state.", "The magnetic order is undecided, since the states that were compared may fill their orbitals differently.", "The ground state's band edges weren't searched for again with spin–orbit coupling, so its gap with that may be too wide.", "Without a U, the gap in r²SCAN of a compound with moments on an open d shell can be several times too narrow.", "We don't give a verdict on whether the magnetic order is decided, which is in doubt."]}, "run_times": {"this_property": ["r²SCAN single point with electric field gradients (36 atoms, 90 k-points, spin-polarised): 27 s on 16 vCPUs (Intel Xeon).", "r²SCAN single point (36 atoms, 90 k-points, spin-polarised): 44 s on 16 vCPUs (AMD EPYC).", "Together these used 19 vCPU-minutes."]}}